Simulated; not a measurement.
{"formula": "CdCr2O4", "space_group": "Fd-3m", "property": "the electronic and static permittivities, Born charges and optical vibrations at Γ", "method": {"name": "the dielectric response, starting from the crystal as relaxed in PBE", "program": "our DFT code", "run_in": "PBE", "as_run": ["Our DFT code calculated the response to a field and the vibrations at Γ by perturbation theory in PBE, for the relaxed crystal, in its magnetic order and averaged over that order's domains."], "by_quantity": ["birefringence: PBE, of the electrons alone, at long wavelengths; in size", "refractive index: PBE, of the electrons alone, at long wavelengths"], "in_general": "Perturbation theory gives the electronic permittivity and, except in most magnets, the Born charges. Where it can't take the ground state's functional, another stands in. Harmonic vibrations give the ions' part. Against measurements, r²SCAN's electronic permittivity was typically 5% off (HSE06's 2%), at worst 31% high or 66% low, and the top frequency 3%. Across 120 crystals, r²SCAN's static permittivity was typically 4% off below 20, and 21% above. Our DFT code gives the electrons' response and force constants. A repeat uses VASP. Our own scripts take slopes where runs give only forces or Berry phases, impose symmetry and sum rules, find the modes, and apply Gonze and Lee's formulas.", "caveats": ["In our tests r²SCAN's ε∞ was 7% above measurement in GaAs, but 29% in Cu₂O, whose band edge has d states."]}, "notes": ["Our DFT code calculated the response to a field and the vibrations at Γ by perturbation theory in PBE, for the relaxed crystal, in its magnetic order and averaged over that order's domains."], "caution": "Some of these results are doubtful; see the notes after them.", "structure": {"origin_choice": 2, "cell": {"a": 8.673}, "sites": [["Cd", "8a", 0.125, 0.125, 0.125], ["Cr", "16d", 0.5, 0.5, 0.5], ["O", "32e", 0.2688, 0.2688, 0.2688]], "relaxed_in": "PBE", "starting_structure": "a measured one from the Crystallography Open Database"}, "values": {"electronic_permittivity": 6.15, "static_permittivity": 12.1, "refractive_index": 2.481, "birefringence": 0, "lowest_optical_vibration_at_Γ_in_cm⁻¹": 125, "highest_vibration_at_Γ_without_the_longitudinal_shift_in_cm⁻¹": 643, "highest_vibration_at_Γ_with_the_longitudinal_shift_in_cm⁻¹": 643}, "notes_on_the_results": {"notes": ["Electronic permittivity ε∞, with the ions held: 6.15. Well below the gap and above the vibrations, the mean gives a refractive index of 2.481. In PBE, whose gaps are usually too narrow, the least direct gap is only 1.45 eV, so the index and the figures that follow from it may be too large. In our tests r²SCAN's ε∞ was 7% above measurement in GaAs, but 29% in Cu₂O, whose band edge has d states.", "Born charges in e, as means over directions: Cd +2.41, Cr +3.04 (principal values +2.22, +2.22 and +4.68), O −2.12.", "Static permittivity, with the ions free and the cell held: 12.1. Of the 5.96 that the ions add to the mean, 3.98 comes from the vibration at 427 cm⁻¹ (kinetic energy 66% O and 33% Cr), 0.89 from that at 136 cm⁻¹ (50% Cd, 33% Cr and 17% O) and 0.62 from that at 326 cm⁻¹ (82% Cr). The polar vibrations' mean frequency, weighted by what each adds and taken over inverse squares, is 278 cm⁻¹.", "Optical vibrations at Γ, without the longitudinal shift, in cm⁻¹: 125 (×3), 136* (×3), 191 (×3), 269 (×2), 326* (×3), 376 (×3), 385 (×3), 410, 412 (×2), 421 (×2), 427* (×3), 456 (×3), 552 (×3), 558* (×3), 616, 643. Those marked * are infrared-active. The lowest one's kinetic energy is 97% Cd, and the highest one's 100% O. With the field that a long polar wave brings, the polar vibrations reach 616 cm⁻¹ at most, so the highest frequency is still the 643 of one that isn't polar."], "on_the_method": {"caveats": ["In PBE, whose gaps are usually too narrow, the least direct gap is only 1.45 eV, so the index and the figures that follow from it may be too large."]}}, "run_times": {"this_calculation": ["Our DFT code, PBE DFPT Γ-point phonons, permittivity and Born charges with their ground state (28 atoms, 64 k-points, 64-point k-mesh for the field's response in a reduced basis, spin-polarised): 40 min on 16 vCPUs (Intel Xeon)."]}}